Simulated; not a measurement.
{"formula": "Ca5(AsO4)3F", "space_group": "P-1", "property": "refractive index and optical absorption", "method": {"name": "r²SCAN by independent particles, moved to HSE06's gap, without excitons, local fields, phonons or spin–orbit coupling", "program": "dft", "known_error": "In our tests on 54 crystals with direct gaps over 1.2 eV, it missed the refractive index measured below the gap by 3% on average, while Abbe numbers were about a quarter too high, and absorption near the edge was often only half the measured."}, "notes": ["The onsets share the error of HSE06's gap. In our tests on 19 crystals other than halides to which it gave over 6 eV, HSE06 missed the measured gap, mostly an edge of absorption, by 0.65 eV on average, and was usually too narrow.", "The remaining notes are on the crystal's structure and ground state.", "The gap in r²SCAN is typically 20 to 30% too narrow, by our tests."], "structure": {"cell": {"a": 6.98, "b": 9.558, "c": 9.653, "alpha": 60.55, "beta": 88.09, "gamma": 89}, "sites": [["Ca", "2i", 0.0022, 0.311, 0.3455], ["Ca", "2i", 0.2328, 0.749, 0.2477], ["Ca", "2i", 0.2442, 0.0077, 0.7556], ["Ca", "2i", 0.2665, 0.228, 1.006], ["Ca", "2i", 0.4958, 0.3563, 0.3006], ["As", "2i", 0.2258, 0.6283, 0.9735], ["As", "2i", 0.2631, 0.3891, 0.6303], ["As", "2i", 0.2632, 0.9737, 0.3959], ["O", "2i", 0.0509, 0.7679, 0.8981], ["O", "2i", 0.0515, 0.903, 0.3746], ["O", "2i", 0.0981, 0.2774, 0.7727], ["O", "2i", 0.2188, 0.5186, 0.879], ["O", "2i", 0.2161, 0.5191, 0.1737], ["O", "2i", 0.2116, 0.5877, 0.5324], ["O", "2i", 0.2575, 0.1745, 0.3125], ["O", "2i", 0.2789, 0.3125, 0.5065], ["O", "2i", 0.2956, 0.8757, 0.595], ["O", "2i", 0.4271, 0.9248, 0.2954], ["O", "2i", 0.4364, 0.7278, 0.9141], ["O", "2i", 0.4625, 0.3695, 0.7343], ["F", "2i", 0.2556, 0.9821, 0.0063]], "relaxed_in": "r²SCAN", "starting_structure": "a measured one from the Crystallography Open Database"}, "values": {"refractive_index_at_long_wavelengths": 1.71, "electronic_permittivity": 2.94, "refractive_index_at_589_nm": 1.73, "refractive_index_at_589_nm_by_polarisation": {"nearly perpendicular to the bc plane": 1.72, "at 7° from b": 1.73, "nearly perpendicular to the ab plane": 1.74}, "birefringence_at_long_wavelengths": 0.018, "birefringence_at_589_nm": 0.019, "abbe_number": 58, "onset_of_direct_absorption_at_1_per_μm_eV": 6.48, "onset_above_band_gap_eV": 0.25, "onset_of_direct_absorption_at_10_per_μm_eV": 7.03, "direct_absorption_at_589_nm_per_μm": 0, "efficiency_of_an_ideal_solar_cell_0.5_μm_thick_by_direct_absorption_percent": 0.0}, "measured": ["Measured on Ca5(AsO4)3F (svabite, P63/m): refractive index 1.706 (single crystal, at 589 nm, in the basal plane, natural mineral, Harstig, minor P and OH).", "Measured on Ca5(AsO4)3F (svabite, P63/m): refractive index 1.698 (single crystal, at 589 nm, along c, natural mineral)."], "ground_state": {"method": "r²SCAN", "program": "dft", "energy_above_hull_meV_per_atom": 0, "magnetic_order": "none"}, "notes_on_the_results": {"notes": ["Every transition is moved up by 1.17 eV, which makes the least direct gap 6.25 eV, as in HSE06. The band gap in HSE06 is 6.23 eV, and without phonons nothing is absorbed between the two.", "The transition across r²SCAN's least direct gap, at Γ, is forbidden or nearly so: its Kane energy 2|p|²/m is under 0.01 eV. The first transition at that point whose mean Kane energy is 1 eV or more lies 0.36 eV higher.", "Some polarisation reaches 1 per μm at 6.43 eV, and at 6.60 eV all of them do, a spread of 0.17 eV. The first polarisation lies at 52° from b and the last along a, 80° apart.", "Up to 13 eV, the mean ε₂, smoothed, has peaks of 3.6 at 9.4 eV and 3.6 at 11.8 eV."]}, "run_times": {"this_property": ["HSE06 single point with band energies (42 atoms, 12 k-points, bands at 6 k-points): 66 s on 16 vCPUs (AMD EPYC).", "r²SCAN single point with independent-particle optics, 2 runs (42 atoms, 36 k-points): 35 s (1 k-point for the optics, 127 empty bands) and 17 min (172 empty bands) on 16 vCPUs (AMD EPYC).", "Together these used 5.0 vCPU-hours."]}}